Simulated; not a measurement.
{"property": "XPS core-level shifts at a defect", "host": "monoclinic ZrO₂", "formula": "ZrO2", "space_group": "P2_1/c", "defect": "an interstitial H", "symbol": "H_i(+1)", "charge": 1, "series": ["Core-level shifts of the host's atoms around an interstitial guest in monoclinic ZrO₂"], "method": "Every value is calculated by DFT, and not measured, in the plane-wave PAW program VASP 6.6.1. The cell has 144 sites, on a lattice from r²SCAN in our DFT code, with one mean-value k-point, a cutoff of 410 eV and the PAW files H, O and Zr_sv. The start is the lowest state of this charge in an earlier search of many sites, shapes and spins, in r²SCAN and HSE06. Its relaxation is in the meta-GGA r²SCAN, as a closed shell. That state's bonds, charges and core levels are used to choose at most three atoms, within 5.5 Å of the defect. On that structure, r²SCAN, the screened hybrid HSE06 and the GGA PBEsol give each one's binding energy as the difference of two total energies (ΔSCF), without and with a whole core hole. Its electron leaves the cell, the valence electrons relax, and the atoms and the other core electrons are held. The hole has no spin, and there is no spin–orbit coupling. Such an energy holds a constant of the PAW file, so only its shift is given, from a reference in the same supercell. Our own code aligns each cell with the perfect one by its far atoms' core levels, and takes out the potential of a charged defect's images, as Kumagai and Oba's point charges (Phys. Rev. B 89, 195205) in the crystal's calculated static permittivity. Bader charges are from critic2, with the smooth valence density summed in the whole density's basins, so they can differ from all-electron ones. The warm-ups start from neutral atoms' density, which in a charged cell draws a harmless warning from VASP's mixer (BRMIX).", "definitions": "A positive shift is to a higher binding energy. It's that between two peaks of one sample, with one Fermi level, in the limit of few defects. A defect that moves the Fermi level also moves all the peaks together, which isn't counted. A charged defect's own potential is counted, with no screening by free carriers or by a nearby defect of the other sign. The initial-state part is from the Kohn–Sham core level in the ground state, and the screening part is the rest, which is negative where the electrons screen the hole better than at the reference. The final state is the one that an SCF with a closed shell reached, and there are no satellites, widths or intensities. Few atoms lie beside a dilute defect, so a shift doesn't show that its peak could be seen. A small v is a vacancy.", "lab_check": "This method missed its lab check, whose mark was a mean miss of 25%. On 36 shifts of a host's atom with one or two known bonds changed, r²SCAN's mean miss was 0.63 eV, or 56% of the measured shifts' mean size (59% in HSE06 and 52% in PBEsol). Of the 34 that were measured at 0.3 eV or more, it gave 33 the right sign and 1 almost no shift, but it gave the smaller shift of Si–H in silicon the wrong sign. All are lines of O, C, Si, Ge or As, so no metal's line was checked, and none was measured at a lone defect in a bulk crystal. They are of the same bond at a surface, at an interface or in a film, where its strain, screening and charge differ. Our shift was too large in 13 of the 14 where our defect was charged (mostly O–H), and too small in 15 of the 22 where it was neutral. On 6 shifts between two forms of a guest, mostly in heavily doped or implanted samples, r²SCAN's mean miss was 2.55 eV (89%), with every sign right. Most of that miss is from two shifts in SiO₂ between forms of opposite charge, which it made about 2.5 times too large.", "known_error": "In our tests in r²SCAN, a cell about twice as large moved 35 shifts at 16 charged defects by a mean 0.02 eV (1.5% of their mean size) and at most 0.08, and 12 shifts at 6 neutral ones by a mean 0.04 eV (6%) and at most 0.15, at a deep defect in silicon. A cutoff of 600 eV with harder PAW files for the light elements moved 20 shifts by a mean 0.01 eV (0.7%). Like atoms' core levels in the perfect cells differ by up to 0.04 eV, and mostly by under 0.01, so a shift of under 0.1 eV means little. Searching 61 defects again, with three times the random moves, found a lower state at 7 of their 183 stable charges (4%).", "notes": ["H has no core level.", "In the lab check, r²SCAN gave this defect's O with 1 H at 0.98 Å, 3 Zr at 2.21 to 2.30 Å and 1 O at 2.61 Å a 1s shift of +2.19 eV from the host's mean line."], "lines": [{"line": "O 1s", "atom": "O2", "which": "an O that is bonded to H, and is on or near a site of its own, 1.0 Å from the nearest part of the defect", "neighbours_in_r²SCAN": "1 H at 0.98 Å, 3 Zr at 2.21 to 2.30 Å and 1 O at 2.61 Å", "Bader_charge_in_r²SCAN_e": -1.34, "against": "the line of O on the same kind of site in the perfect crystal", "shift_eV": {"r²SCAN": 2.41, "HSE06": 2.48, "PBEsol": 2.23}, "shift_from_the_mean_line_of_all_its_sites_eV": {"r²SCAN": 2.19, "HSE06": 2.23, "PBEsol": 2.0}, "agreement_between_methods": "The three methods agree on the sign. They span 0.25 eV, or 11% of their mean size.", "parts_in_r²SCAN_eV": {"initial_state": 1.63, "screening": 0.78}, "alignment_and_images_included_in_r²SCAN_eV": 0.17, "reference_sites_in_r²SCAN": [{"share": 0.5, "neighbours": "4 Zr at 2.15 to 2.27 Å", "Bader_charge_e": -1.36, "shift_from_the_mean_eV": 0.22}, {"is_this_atom's": true, "share": 0.5, "neighbours": "3 Zr at 2.05 to 2.16 Å", "Bader_charge_e": -1.3, "shift_from_the_mean_eV": -0.22}]}, {"line": "Zr 3d", "atom": "Zr8", "which": "of the Zr at and around the defect, the one with the largest initial-state shift, which is on or near a site of its own, 2.7 Å from the nearest part of the defect", "neighbours_in_r²SCAN": "7 O at 2.04 to 2.25 Å", "Bader_charge_in_r²SCAN_e": 2.67, "against": "the line of Zr in the perfect crystal", "shift_eV": {"r²SCAN": 0.36, "HSE06": 0.38, "PBEsol": 0.34}, "agreement_between_methods": "The three methods agree on the sign. They span 0.04 eV, or 11% of their mean size.", "parts_in_r²SCAN_eV": {"initial_state": 0.35, "screening": 0.01}, "alignment_and_images_included_in_r²SCAN_eV": 0.16, "reference_sites_in_r²SCAN": [{"neighbours": "7 O at 2.05 to 2.27 Å", "Bader_charge_e": 2.66}]}], "structure_in_r²SCAN": {"shape": "One H lies between the sites, with 1 O at 0.98 Å.", "largest_force_eV_per_Å": 0.03, "triplet_above_the_closed_shell_at_this_structure_and_k_point_eV": 4.25, "nearest_and_most_shifted_atoms": {"columns": "atom, x, y and z (Å from the defect's middle), Bader charge (e), and initial-state shift (eV; O 1s and Zr 3d) from its own site in the perfect crystal, or for one of the defect's own atoms from its reference", "rows": ["H1 0.000 0.000 0.000 +0.62 –", "O2 -0.358 0.778 0.480 -1.34 +1.63", "O3 -0.959 -1.612 -0.376 -1.32 +0.27", "O4 1.399 -1.269 1.327 -1.36 +0.21", "Zr5 -2.326 -0.208 0.349 +2.65 +0.29", "O6 1.832 -1.189 -1.293 -1.36 +0.17", "Zr7 0.337 0.240 2.605 +2.66 +0.28", "Zr8 0.828 2.547 -0.119 +2.67 +0.35", "O9 0.023 1.809 -2.003 -1.30 +0.14", "O10 -1.424 -0.809 2.239 -1.30 +0.17", "O11 1.838 1.421 1.552 -1.36 +0.21", "Zr12 0.753 -2.787 -0.074 +2.66 +0.17", "O13 2.346 1.340 -1.073 -1.36 +0.16", "Zr14 1.201 0.290 -2.734 +2.66 +0.12", "Zr15 3.007 -0.151 0.342 +2.66 +0.16", "O16 -0.532 -0.818 -3.004 -1.30 +0.13", "O17 -3.331 -1.229 -1.277 -1.35 +0.29", "O18 -3.785 -1.312 1.349 -1.35 +0.31", "O19 1.850 4.015 -1.299 -1.35 +0.31"]}, "primitive_cell_Å": ["5.1534 0.0000 -0.0098", "0.0000 5.2249 0.0000", "-0.8617 0.0000 5.2606"], "supercell_matrix": [[-1, -2, -1], [1, -2, 1], [-2, 1, 1]], "nearest_image_Å": 12.5}, "run_times": ["r²SCAN relaxation in VASP, with core levels, a triplet's single point and Bader charges (145 atoms): 2,574 s on 16 vCPUs (AMD EPYC).", "r²SCAN relaxation of the perfect cell in VASP, with core levels and Bader charges (144 atoms): 405 s on 16 vCPUs (AMD EPYC).", "r²SCAN single point in VASP, and its Bader charges in critic2, 2 runs (144 to 145 atoms): 236 to 312 s each on 16 vCPUs (AMD EPYC).", "r²SCAN single points without a core hole and with each, in VASP, from a semilocal warm-up, 3 runs (144 to 145 atoms): 577 to 1,171 s each on 16 vCPUs (AMD EPYC).", "HSE06 single point without a core hole, in VASP, from a semilocal warm-up, 2 runs (144 to 145 atoms): 1,068 to 1,351 s each on 16 vCPUs (AMD EPYC).", "HSE06 single point with a core hole, in VASP, from a semilocal warm-up, 5 runs (144 to 145 atoms): 740 to 1,358 s each on 16 vCPUs (AMD EPYC, Intel Xeon).", "PBEsol single points without a core hole and with each, in VASP, from a semilocal warm-up, 3 runs (144 to 145 atoms): 239 to 523 s each on 16 vCPUs (AMD EPYC).", "PBEsol single point without a core hole, in VASP, from a semilocal warm-up (144 atoms): 140 s on 16 vCPUs (AMD EPYC)."]}